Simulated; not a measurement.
{"formula": "LuAg2", "space_group": "I4/mmm", "property": "relaxed structure and ground state", "method": {"name": "rev-vdW-DF2", "program": "VASP 6.6.1", "in_general": "The crystal is relaxed with density functional theory in VASP, a plane-wave PAW code, using rev-vdW-DF2, a nonlocal van der Waals functional, with spin. DFT starts from a learned potential's guess (PET-MAD or PET-OMat) where that lies near the starting structure, and from the starting structure too where the guess goes far. A few collinear magnetic orders are tried wherever a moment survives, and the relaxation keeps the starting symmetry unless such an order lowers it. All this is at 0 K, for perfectly ordered crystals, without zero-point energy, spin–orbit coupling or a Hubbard U. VASP gives the energies, forces and stresses, and our own optimiser moves the atoms and the cell, with the stress corrected for the finite cutoff."}, "values": {"volume_Å3_per_atom": 20.05, "density_g_per_cm3": 10.79, "formation_energy_eV_per_atom": -0.34, "band_gap_eV": 0.0, "magnetic_order": "none"}, "structure": {"cell": {"a": 3.639, "c": 9.085}, "sites": [["Lu", "2a", 0, 0, 0], ["Ag", "4e", 0, 0, 0.3313]], "relaxed_in": "rev-vdW-DF2", "starting_structure": "a calculated one from the Materials Project", "before_relaxation": {"space_group": "I4/mmm", "cell": {"a": 3.638, "c": 9.055}, "sites": [["Lu", "2a", 0, 0, 0], ["Ag", "4e", 0, 0, 0.3316]]}}, "notes_on_the_results": {"notes": ["Relaxed LuAg₂: space group I4/mmm, 3 atoms in the primitive cell, 20.05 Å³ per atom, 10.79 g/cm³", "Neighbours: Lu has 10 Ag (8 at 3.00 and 2 at 3.01 Å) and 4 Lu at 3.64 Å. Ag has 5 Ag (4 at 2.97 and 1 at 3.07 Å) and 5 Lu (4 at 3.00 and 1 at 3.01 Å).", "Formation energy: −0.340 eV per atom, from hcp Lu (space group P6_3/mmc) and fcc Ag (space group Fm-3m).", "Magnetism: no moments. No lower state came from starting with parallel spins.", "Band gap (rev-vdW-DF2): none, so it is a metal. The density of states at the Fermi level, averaged over about 0.1 eV, is 0.35 per eV per atom."]}, "run_times": {"this_calculation": ["VASP, rev-vdW-DF2 single point, 3 runs (3 atoms, light settings): from 24 s (400 k-points) to 47 s (75 k-points, spin-polarised) on 16 vCPUs (AMD EPYC), summing to 1.9 min.", "The learned potential PET-OMat, finite-difference Hessian to precondition DFT's relaxation, 2 runs (3 atoms): 10 to 11 s each on 4 vCPUs (Intel Xeon).", "VASP, rev-vdW-DF2 relaxation, 2 runs (3 atoms, 3 steps): 60 s (400 k-points) and 4.9 min (1,944 k-points) on 16 vCPUs.", "VASP, rev-vdW-DF2 single point with band energies (3 atoms, 864 k-points, bands at 153 k-points): 72 s on 16 vCPUs (Intel Xeon).", "Together these used 2.4 vCPU-hours."]}}